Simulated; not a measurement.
{"formula": "CaZr2Ir2", "space_group": "I4/mmm", "property": "optical response and colour of a metal", "method": {"name": "r²SCAN", "program": "dft", "known_error": "In our tests on 21 metals, its reflectance near 633 nm missed the measured one by 4 percentage points in the median, but by 19 to 28 in copper, TiN and AuAl₂, and in an earlier test by 38 in VN."}, "notes": ["The spectrum is that of independent particles, without local fields or spin–orbit coupling. The free electrons' damping isn't calculated, but taken as 0.1 eV. The transitions between bands are smeared by 0.1 eV, and their lifetimes, which would smooth peaks and dips, are left out.", "A reflectance is a flat surface's at normal incidence, and the colour is that of its mirror reflection in daylight. They and ε are means over polarisations. The film is free-standing and has that mean ε, and the sunlight is AM1.5G. The sphere is far smaller than the wavelength, and a value for a range is a mean over photon energy. The dip is the lowest clear local minimum from 390 to 750 nm, and its place is only rough.", "The lowest plasmon is taken as the first energy at which ε₁ rises through zero with an ε₂ under 2, or under 5 if that zero is sharp. The strongest peak of energy loss can lie far higher. Over 8 eV ε₁ often grazes zero, so the plasmon can be many eV wide, and another zero could have counted. Its energy hasn't been tested against measurement."], "structure": {"cell": {"a": 4.511, "c": 11.014}, "sites": [["Ca", "2a", 0, 0, 0], ["Zr", "4d", 0, 0.5, 0.25], ["Ir", "4e", 0, 0, 0.3839]], "relaxed_in": "r²SCAN", "starting_structure": "a calculated one from the Open Quantum Materials Database"}, "values": {"unscreened_plasma_energy_of_free_electrons_eV": 3.84, "least_unscreened_plasma_energy_over_polarisations_eV": 3.31, "polarisation_of_plasmon_and_onset": "along c", "lowest_plasmon_eV": 13.2, "interband_onset_eV": null, "reflectance_percent": {"450 nm": 39, "550 nm": 42, "633 nm": 41, "650 nm": 42}, "permittivity_at_633_nm": {"ε1": 4.4, "ε2": 12}, "dip_in_reflectance": {"wavelength_nm": 390, "reflectance_percent": 37}, "interband_ε2": {"0.5 eV": 43, "0.75 eV": 18, "1 eV": 17, "1.25 eV": 13, "1.5 eV": 14, "2 eV": 12, "3 eV": 10, "5 eV": 13}, "colour_CIELAB": {"L*": 71, "a*": -3, "b*": 2, "C*": 3}, "sunlight_absorbed_by_an_opaque_piece_percent": 52, "daylight_through_a_10_nm_film_percent": 33, "width_of_hyperbolic_range_eV": 0.0, "absorption_of_a_small_sphere_in_water_um2_per_um3": {"400 to 700 nm": 15, "700 to 1350 nm": 7.6}, "mean_interband_ε2_from_800_to_2500_nm": 19}, "ground_state": {"method": "r²SCAN", "program": "dft", "energy_above_hull_meV_per_atom": 2, "magnetic_order": "none"}, "notes_on_the_results": {"notes": ["The free electrons' plasma energy is 3.84 eV (3.3 across c and 4.7 along c). The plasmon is given for light polarised along c, where the crystal conducts best. That polarisation's ε₁ first rises through zero at 1.32 eV, but with an ε₂ of 16 that is too damped to count as a plasmon. The lowest zero that is sharp, or has little loss, is the plasmon at 13.20 eV.", "Up to 8 eV, the mean ε₂ of the transitions between bands has a local peak of 14 at 3.8 eV. For light polarised along c, the ε₂ of the transitions between bands is already over 1 at 0.3 eV, the lowest energy that is looked at, so no onset is given. A clear window, in which it stays under 1 just above the plasmon, is looked for only where the plasmon lies under 5 eV.", "At 633 nm, depending on the polarisation, it reflects 39% across c and 44% along c, a contrast of 6 points by the unrounded values.", "The absorption of a small sphere of it in water has no strong, clear peak between 0.5 and 5 eV, but rises to 40 μm² per μm³ by 5 eV. The sphere's plasmon needs ε₁ near −3.5 and a small ε₂.", "From 4.09 eV to 5.13 eV, ε₁ is negative for one polarisation and positive for another, and that is the widest of several such stretches. But to count as hyperbolic it has to be larger in size than ε₂ in both, and no such range is 0.05 eV wide. Within that stretch it comes nearest at 4.65 eV, where ε is 3.1 + 14i across c and −2.3 + 10i along c."]}, "run_times": {"this_property": ["r²SCAN single point with independent-particle optics (5 atoms, 512 k-points, 58 empty bands, k·p interpolation between the k-points): 4.0 min on 4 vCPUs (AMD EPYC)."]}}